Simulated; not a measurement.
{"formula": "LuFe2", "space_group": "Fd-3m", "property": "relaxed structure and ground state", "method": {"name": "AM05", "program": "VASP 6.6.1", "in_general": "The crystal is relaxed with density functional theory in VASP, a plane-wave PAW code, using AM05, a GGA functional, with spin. DFT starts from a learned potential's guess (PET-MAD or PET-OMat) where that lies near the starting structure, and from the starting structure too where the guess goes far. A few collinear magnetic orders are tried wherever a moment survives, and the relaxation keeps the starting symmetry unless such an order lowers it. All this is at 0 K, for perfectly ordered crystals, without zero-point energy, spin–orbit coupling, a Hubbard U or long-range dispersion forces. VASP gives the energies, forces and stresses, and our own optimiser moves the atoms and the cell, with the stress corrected for the finite cutoff."}, "structure": {"origin_choice": 2, "cell": {"a": 7}, "sites": [["Lu", "8a", 0.125, 0.125, 0.125], ["Fe", "16d", 0.5, 0.5, 0.5]], "relaxed_in": "AM05", "starting_structure": "a calculated one from the Materials Project", "before_relaxation": {"space_group": "Fd-3m", "origin_choice": 2, "cell": {"a": 7.204}, "sites": [["Lu", "8a", 0.125, 0.125, 0.125], ["Fe", "16d", 0.5, 0.5, 0.5]]}}, "values": {"volume_Å3_per_atom": 14.29, "density_g_per_cm3": 11.1, "formation_energy_eV_per_atom": -0.134, "band_gap_eV": 0.0, "magnetic_order": "ferromagnetic", "net_spin_moment_μB_per_formula_unit": 2.79, "largest_atomic_spin_moment_μB": 1.62}, "notes_on_the_results": {"notes": ["Relaxed LuFe₂: space group Fd-3m, 6 atoms in the primitive cell, 14.29 Å³ per atom, 11.10 g/cm³", "Neighbours: Lu has 12 Fe at 2.90 Å and 4 Lu at 3.03 Å. Fe has 6 Fe at 2.47 Å and 6 Lu at 2.90 Å [icosahedron].", "Formation energy: −0.134 eV per atom, from hcp Lu (space group P6_3/mmc) and hcp Fe (space group P6_3/mmc, antiferromagnetic in AM05, unlike the real metal; AM05 puts this form 46 meV per atom lower than bcc Fe).", "Magnetism: ferromagnetic, with a net moment of 2.79 μB per formula unit (μ₀M = 0.757 T). The moments within atomic spheres, whose radii are about 0.4 of each atom's shortest bond and so grow with it, are Lu −0.20, Fe 1.62 μB.", "This is the lowest state found from 11 collinear starts. On the structure relaxed from parallel spins, rougher runs with fewer k-points give the states these energies in meV per Fe, by the share of Fe–Fe pairs that are opposed: parallel, 0; 1/4 at 2.47 Å and half at 4.29 Å, +84; 1/3 at 2.47 Å and 2/3 at 4.29 Å, +100; 2/3 at 2.47 Å and 2/3 at 4.29 Å (1.1 μB on Fe), +137. With each relaxed and with the full k-points, the best other state lies 83 meV per Fe higher. The list leaves out further states, from +163 up.", "Band gap (AM05): none, so it is a metal. The density of states at the Fermi level, averaged over about 0.1 eV, is 0.90 per eV per atom. Its spin polarisation is 31%, in favour of the majority spin."]}, "run_times": {"this_calculation": ["VASP, AM05 single point, 16 runs: from 28 s (6 atoms, 7×7×7 k-mesh, light settings) to 5.8 min (12 atoms, 256 k-points, spin-polarised) on 16 vCPUs, summing to 34 min.", "The learned potential PET-OMat, finite-difference Hessian to precondition DFT's relaxation, 2 runs: 7 s (6 atoms) and 11 s (12 atoms) on 4 vCPUs (AMD EPYC).", "VASP, AM05 relaxation, 2 runs (spin-polarised): 2.1 min (6 atoms, 6×6×6 k-mesh, 3 steps) and 11 min (12 atoms, 108 k-points, 4 steps) on 16 vCPUs.", "VASP, AM05 single point with band energies (6 atoms, 8×8×8 k-mesh, bands at 68 k-points, spin-polarised): 2.6 min on 16 vCPUs (Intel Xeon).", "Together these used 13 vCPU-hours."]}}